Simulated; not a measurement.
{"formula": "BaMgMnF7", "space_group": "P2_1/c", "property": "Bader charges", "method": {"name": "r²SCAN+U (U = 1.7 eV on Mn), with Bader's analysis of the density", "program": "our DFT code", "known_error": "In our tests on over 100 crystals, our DFT code's and VASP's mean charges of an element differed by 0.01 e in the median, and by about 0.3 e at most, in perchlorates, where our DFT code's match a calculation with all the electrons."}, "notes": ["Sites are numbered by element in the order of the structure's list, and are given only where an element's atoms differ by 0.05 e or more.", "A Bader charge is not an oxidation state: in a salt it's usually smaller, and in an alloy it also counts how the atoms share the space.", "Our own script averages the atoms' charges, and gives any maximum of the density on a bond between two like atoms of a non-metal or metalloid to those atoms.", "The remaining notes are on the crystal's structure and ground state.", "In our tests on five chlorides and bromides, the gap in r²SCAN with a U was up to 1.5 eV too narrow. We have tested no fluoride, whose gap may be several eV too narrow.", "r²SCAN+U can choose the wrong magnetic order, or give one to a crystal that really has none."], "caution": "The crystal's structure or ground state is in some doubt; see the notes after the results.", "structure": {"cell": {"a": 5.669, "b": 9.817, "c": 9.404, "beta": 93.68}, "sites": [["Ba", "4e", 0.2283, 0.1846, 0.4988], ["Mg", "4e", 0.1938, 0.6014, 0.3106], ["Mn", "4e", 0.3082, 0.611, 0.6888], ["F", "4e", 0.0239, 0.7225, 0.7576], ["F", "4e", 0.1192, 0.5404, 0.1224], ["F", "4e", 0.1265, 0.0459, 0.1326], ["F", "4e", 0.2426, 0.6861, 0.509], ["F", "4e", 0.3698, 0.0583, 0.8753], ["F", "4e", 0.3842, 0.5431, 0.8642], ["F", "4e", 0.469, 0.7182, 0.2537]], "relaxed_in": "r²SCAN+U (U = 1.7 eV on Mn)", "starting_structure": "a calculated one from the Materials Project"}, "values": {"mean_charges_e": {"Ba": 1.77, "Mg": 1.79, "Mn": 2.05, "F": -0.8}, "charges_of_unlike_sites_e": {"F1": -0.84, "F2": -0.86, "F3": -0.79, "F4": -0.77, "F5": -0.83, "F6": -0.71, "F7": -0.81}, "mean_basin_volumes_Å3": {"Ba": 23.4, "Mg": 4.5, "Mn": 7.5, "F": 13.6}}, "ground_state": {"method": "r²SCAN+U", "program": "our DFT code", "energy_above_hull_meV_per_atom": 15, "magnetic_order": "ferromagnetic", "kind_of_order_is_decided_in_this_method": false}, "notes_on_the_results": {"notes": ["The remaining notes are on the crystal's structure and ground state.", "The magnetic order is undecided, since the lowest states are too close to rank with confidence.", "The gap depends on the order: in r²SCAN+U and on the same k-points, another state, with opposed spins and no net moment, has a gap that is 0.08 eV wider."]}, "run_times": {"this_property": ["Our DFT code, r²SCAN+U single point with Bader charges (40 atoms, 84 k-points, spin-polarised): 83 s on 16 vCPUs (AMD EPYC)."]}}